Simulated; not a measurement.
{"formula": "La2Pd4CuZn3", "space_group": "P-4m2", "property": "optical response and colour of a metal", "method": {"name": "r²SCAN", "program": "dft", "known_error": "In our tests on 21 metals, its reflectance near 633 nm missed the measured one by 4 percentage points in the median, but by 19 to 28 in copper, TiN and AuAl₂, and in an earlier test by 38 in VN."}, "notes": ["The spectrum is that of independent particles, without local fields or spin–orbit coupling. The free electrons' damping isn't calculated, but taken as 0.1 eV. The transitions between bands are smeared by 0.1 eV, and their lifetimes, which would smooth peaks and dips, are left out.", "A reflectance is a flat surface's at normal incidence, and the colour is that of its mirror reflection in daylight. They and ε are means over polarisations. The film is free-standing and has that mean ε, and the sunlight is AM1.5G. The sphere is far smaller than the wavelength, and a value for a range is a mean over photon energy.", "r²SCAN misplaces the f levels of La, so the transitions from or to them are unreliable.", "The lowest plasmon is taken as the first energy at which ε₁ rises through zero with an ε₂ under 2, or under 5 if that zero is sharp. The strongest peak of energy loss can lie far higher. Over 8 eV ε₁ often grazes zero, so the plasmon can be many eV wide, and another zero could have counted. Its energy hasn't been tested against measurement."], "structure": {"cell": {"a": 4.22, "c": 10.661}, "sites": [["La", "2g", 0, 0.5, 0.2536], ["Pd", "1a", 0, 0, 0], ["Pd", "1b", 0.5, 0.5, 0], ["Pd", "2g", 0, 0.5, 0.6354], ["Cu", "1c", 0.5, 0.5, 0.5], ["Zn", "1d", 0, 0, 0.5], ["Zn", "2g", 0, 0.5, 0.8704]], "relaxed_in": "r²SCAN", "starting_structure": "a calculated one from the Alexandria database"}, "values": {"unscreened_plasma_energy_of_free_electrons_eV": 4.18, "least_unscreened_plasma_energy_over_polarisations_eV": 3.88, "polarisation_of_plasmon_and_onset": "across c", "lowest_plasmon_eV": 10.88, "interband_onset_eV": null, "reflectance_percent": {"450 nm": 48, "550 nm": 52, "633 nm": 57, "650 nm": 59}, "permittivity_at_633_nm": {"ε1": -4.9, "ε2": 13}, "interband_ε2": {"0.5 eV": 72, "0.75 eV": 67, "1 eV": 42, "1.25 eV": 24, "1.5 eV": 20, "2 eV": 13, "3 eV": 11, "5 eV": 4.6}, "plasmonic_quality_−ε1/ε2_at_633_nm": 0.37, "colour_CIELAB": {"L*": 78, "a*": 0, "b*": 4, "C*": 4}, "sunlight_absorbed_by_an_opaque_piece_percent": 37, "daylight_through_a_10_nm_film_percent": 31, "width_of_hyperbolic_range_eV": 0.0, "absorption_of_a_small_sphere_in_water_um2_per_um3": {"400 to 700 nm": 21, "700 to 1350 nm": 5.3}, "mean_interband_ε2_from_800_to_2500_nm": 43}, "ground_state": {"method": "r²SCAN", "program": "dft", "energy_above_hull_meV_per_atom": 45, "magnetic_order": "none"}, "notes_on_the_results": {"notes": ["The free electrons' plasma energy is 4.18 eV (4.3 across c and 3.9 along c). The plasmon is given for light polarised across c, where the crystal conducts best. That polarisation's ε₁ first rises through zero at 7.48 eV, but with an ε₂ of 2.7 that is too damped to count as a plasmon. With such a loss a zero counts only if its width is under a fifth of its energy, and this one's width is more than that energy. The lowest zero that is sharp, or has little loss, is the plasmon at 10.88 eV.", "For light polarised across c, the ε₂ of the transitions between bands is already over 1 at 0.3 eV, the lowest energy that is looked at, so no onset is given. A clear window, in which it stays under 1 just above the plasmon, is looked for only where the plasmon lies under 5 eV.", "At 633 nm, depending on the polarisation, it reflects 55% across c and 60% along c, a contrast of 5 points.", "The absorption of a small sphere of it in water has no strong, clear peak between 0.5 and 5 eV, but rises to 113 μm² per μm³ by 5 eV. The sphere's plasmon needs ε₁ near −3.5 and a small ε₂.", "From 2.54 eV to 3.54 eV, ε₁ is negative for one polarisation and positive for another, and that is the widest of several such stretches. But to count as hyperbolic it has to be larger in size than ε₂ in both, and no such range is 0.05 eV wide. Within that stretch it comes nearest at 2.80 eV, where ε is −3.7 + 11i across c and 1.6 + 10i along c."]}, "run_times": {"this_property": ["r²SCAN single point with independent-particle optics (10 atoms, 300 k-points, 75-point k-mesh for the optics, 178 bands, k·p interpolation between the k-points): 2.0 min on 4 vCPUs (Intel Xeon)."]}}